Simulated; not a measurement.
{"formula": "MoN", "space_group": "P6_3/mmc", "property": "dilute substitutional solute", "of": {"solute": "Mn"}, "method": {"name": "r²SCAN supercell, relaxed in a fixed cell and corrected for its strain", "program": "dft", "known_error": "In pure non-magnetic metals, plain r²SCAN missed 22 measured heats of solution by 0.13 eV on average and up to 0.5, 32 changes of volume by 0.6 Å³ and up to 3.8, with transition metals' the worst, and 18 bindings with a vacancy by 0.07 eV and up to 0.2, and all three heats at saturation were 0.3 to 0.7 eV too high; no compound was checked."}, "notes": ["One atom of Mn took the place of one of Mo or N in a supercell of 96 atoms that repeats every 9.9 Å, and the atoms were relaxed in the fixed cell. Each of three unlike sites was calculated.", "No site between the atoms was calculated. Each relaxation kept its starting symmetry, so a lower form with less would have been missed. Zero-point motion and the entropy of vibrations are left out.", "An element's sites are numbered in the order in which the structure lists them."], "caution": "The crystal's structure or ground state is in some doubt; see the notes after the results.", "structure": {"cell": {"a": 2.846, "c": 11.392}, "sites": [["Mo", "2a", 0, 0, 0], ["Mo", "2b", 0, 0, 0.25], ["N", "4f", "1/3", "2/3", 0.1302]], "relaxed_in": "r²SCAN", "starting_structure": "a calculated one from the Materials Project"}, "values": {"replaces": "Mo", "site": ["Mo", "2a", 0, 0, 0], "heat_of_solution_from_its_element_eV": -0.27, "chemical_potential_of_the_replaced_atom_for_that_heat_from_its_element_eV": 0.0, "heat_of_solution_at_saturation_eV": 0.14, "change_of_volume_Å3_per_solute_atom": -0.3, "solute_moment_μB": 3.6}, "ground_state": {"method": "r²SCAN", "program": "dft", "energy_above_hull_meV_per_atom": 47, "magnetic_order": "none"}, "notes_on_the_results": {"notes": ["Its heat of solution on Mo1 is −0.27 eV, counted from antiferromagnetic δ-Mn (space group Im-3m, lower in r²SCAN than its usual form), so dissolving it gives off heat. That is for the growth of the host that favours the solute most, with a chemical potential, counted from the element at 0 K, of 0.00 eV for Mo, in equilibrium with solid Mo₅N₆ (structure by analogy). It would be 0.01 eV on Mo2 and 3.73 eV on N, in the growth that favours each. At saturation the heat on Mo1 is 0.14 eV, with chemical potentials, counted from the elements at 0 K, of −0.40 eV for Mn and 0.00 eV for Mo, in equilibrium with solid MnMoN₂ from our own calculations. The higher that is, the less dissolves. The host lies 47 meV per atom above its competing phases, which set the chemical potentials. Its own atoms' are on average that much higher, and one element's may be several times that, which would shift the heats.", "Relaxing moves the nearest atoms: 6 N by 0.01 Å outwards on average. By the cell's stress and the host's bulk modulus, each atom of Mn would shrink the crystal by 0.3 Å³, or 3% of a mean atom's volume. The Mn has a moment of 3.63 μB. A real solute's may fluctuate or be screened, which this calculation can't show, and its size and heat depend on it.", "The remaining notes are on the crystal's structure and ground state.", "Another structure of this formula, a measured one (COD 1532798) in space group P6_3mc, lies 14 meV per atom below the crystal."]}, "run_times": {"this_property": ["Choice of a supercell: 2 s on 16 vCPUs (Intel Xeon).", "r²SCAN single point, 3 runs (8 atoms, 2,160 k-points): 9 to 11 s each on 4 vCPUs (AMD EPYC), summing to 30 s.", "r²SCAN single point, 6 runs (96 atoms): from 63 s (3×3×3 k-mesh, spin-polarised) to 4.8 min (180 k-points, spin-polarised) on 16 vCPUs, summing to 15 min.", "r²SCAN relaxation in a fixed cell, 8 runs (96 atoms, 3×3×3 k-mesh): from 29 s (4 steps) to 2.6 min (spin-polarised, 6 steps) on 16 vCPUs (AMD EPYC), summing to 11 min.", "Together these used 6.9 vCPU-hours.", "Its runs, timed or not, include those on the perfect crystal, but not any shared ones behind its elements' energies and its competing phases."]}}